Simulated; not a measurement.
{"material": "NbPt₂ on 6H-SiC(000-1)", "family": "contacts to silicon carbide", "design": {"semiconductor": "6H-SiC", "face": "(000-1)", "contact": "NbPt2"}, "name": "NbPt₂ on 6H-SiC(000-1)", "semiconductor": "6H-SiC", "semiconductor_face": "(000-1)", "contact": "NbPt2", "contact_structure": "relaxed from COD 1523673", "contact_space_group": "Immm", "spin": "none, so any magnetic order is left out", "terminating_element": null, "segregated_element": null, "method": "Periodic cells of alternating semiconductor and contact, each with two interfaces and its own orientation of the contact, which takes the strain. The learned potential PET-MAD chose each cell's endings and arrangement. Our DFT code then relaxed all but the semiconductor's middle in r²SCAN (PAW, 480 eV). A barrier joins r²SCAN's Fermi level to the bulk's HSE06 band edges through the electrostatic potential in that middle, with spin–orbit coupling in the valence edge. It is the named face's, and the interface energy is the mean of that face's and the opposite one's. The interface energy is against the bulk semiconductor and the strained contact, whose strain energy is the learned potential's, at the chemical potentials given, which are in the middle of any range that is left free, and against the pure element for any added atoms. That with no reservoir has each cell at the potentials that favour it least, of those that the two crystals allow. A relaxation has settled once its forces are under 0.12 eV/Å and the next step promises under 0.03 eV, or once they are under 0.35 eV/Å and two steps have gained under 0.03 eV.", "check_against_measurements": {"summary": "This method failed its comparison with measurements on such contacts. Against 8 published barriers of cleanly laid or reacted contacts on bare 6H-SiC, it was 0.39 eV off (root mean square), and 0.18 eV too high on average. Seven more, on oxygen-covered 3C-SiC, were 0.71 eV too low. Over all 15, the difference between two contacts was 0.51 eV off, which is worse than the 0.41 eV of predicting none, and had the right sign in only 12 of 23 pairs that differ by 0.2 eV or more. Most compounds, and interface energies, are unchecked. The calculated gaps are 0.11 to 0.14 eV under the measured ones in Hara's thesis (Kyoto University). So these values are this method's, and aren't known to be a real contact's.", "properties": {}}, "notes": ["on this polar face the barrier is rough, as the potential's slope in the semiconductor's middle is followed in a straight line to the face", "every interface is clean and at 0 K; the search lets the outer 3 to 4 Å of each crystal mix, which for a reactive metal can take up most or all of the contact, as that may be only 11 Å thick", "the search is short and can miss the lowest arrangement, and the barriers have no image lowering or band bending", "the k-mesh is shifted to leave out the zone's centre, so states at a band's very edge aren't sampled; a negative barrier means that the Fermi level lies in the band, and its size is rough", "VASP supplied the band edges' small steps from the k-mesh to the true extrema, and the spin–orbit shift", "the search could add or remove outer atoms, so the element that meets the contact needn't be the one that usually ends this face"], "caution": "Some of these results are doubtful; see the notes after them.", "electron_barrier_eV": 0.86, "hole_barrier_eV": 2.05, "hse06_band_gap_eV": 2.91, "interface_energy_J_per_m2": 1.42, "interface_energy_with_no_reservoir_J_per_m2": 2.23, "values_are": "means over the cells", "cells_without_a_result": 0, "barrier_standard_error_eV": 0.16, "barrier_standard_error_is": "from these cells' scatter", "chemical_potentials_against_the_elements_eV": {"Si": -0.36, "C": -0.36, "Nb": -1.16, "Pt": -0.58}, "cells": [{"contact_face": "(011)", "contact_strains_percent": [2.0, -2.5], "area_angstrom2": 65.6, "formula": "C64Nb15Pt38Si73", "electron_barrier_eV": 1.31, "hole_barrier_eV": 1.6, "interface_energy_J_per_m2": 1.74, "rough_electron_barrier_at_the_opposite_face_eV": 0.95, "k_mesh": [4, 4, 1], "largest_force_eV_per_angstrom": 0.071, "relaxation_settled": true, "thickest_mixed_layer_angstrom": 1.1, "contact_atoms": 53, "contact_atoms_over_3.6_angstrom_from_the_semiconductors": 31, "structure_from_the_learned_potential": {"lattice_angstrom": [[-3.077, 5.329, 0.0], [-7.692, -7.993, 0.0], [1.655, 0.057, 35.32]], "species": ["Nb", "Nb", "Nb", "Nb", "Nb", "Si", "Pt", "Pt", "Pt", "Pt", "Pt", "Pt", "Pt", "Pt", "Si", "Si", "Si", "Si", "Si", "Si", "Si", "Si", "C", "C", "C", "C", "C", "C", "C", "C", "Si", "Si", "Si", "Si", "Si", "Si", "Si", "Si", "C", "C", "C", "C", "C", "C", "C", "C", "Si", "Si", "Si", "Si", "Si", "Si", "Si", "Si", "C", "C", "C", "C", "C", "C", "C", "C", "Si", "Si", "Si", "Si", "Si", "Si", "Si", "Si", "C", "C", "C", "C", "C", "C", "C", "C", "Si", "Si", "Si", "Si", "Si", "Si", "Si", "Si", "C", "C", "C", "C", "C", "C", "C", "C", "Si", "Si", "Si", "Si", "Si", "Si", "Si", "Si", "C", "C", "C", "C", "C", "C", "C", "C", "Si", "Si", "Si", "Si", "Si", "Si", "Si", "Si", "C", "C", "C", "C", "C", "C", "C", "C", "Si", "Si", "Si", "Si", "Si", "Si", "Si", "Si", "C", "C", "C", "C", "C", "C", "C", "C", "Si", "Si", "Si", "Si", "Si", "Si", "Si", "Si", "Pt", "Pt", "Pt", "Pt", "Pt", "Pt", "Pt", "Pt", "Pt", "Pt", "Nb", "Nb", "Nb", "Nb", "Nb", "Pt", "Pt", "Pt", "Pt", "Pt", "Pt", "Pt", "Pt", "Pt", "Pt", "Nb", "Nb", "Nb", "Nb", "Nb", "Pt", "Pt", "Pt", "Pt", "Pt", "Pt", "Pt", "Pt", "Pt", "Pt"], "cartesian_positions_angstrom": [[-8.651, -6.276, -14.614], [-6.691, -1.092, -14.668], [-7.628, -3.626, -14.636], [-1.798, -1.06, -14.512], [-5.804, 1.628, -14.404], [-9.043, -1.715, -13.272], [-3.378, 1.886, -12.874], [-4.725, -0.492, -12.883], [-5.602, -3.031, -12.897], [-9.609, -3.873, -12.736], [-7.199, -5.256, -12.482], [-7.498, -0.025, -12.48], [-1.106, 0.416, -12.292], [-2.624, -1.993, -12.152], [-3.122, 1.799, -10.505], [-6.137, -3.524, -10.503], [-4.644, -0.854, -10.494], [-9.258, -3.568, -10.432], [-6.15, 1.769, -10.382], [-7.682, -6.21, -10.329], [-7.681, -0.893, -10.335], [-1.514, -0.911, -10.274], [-7.688, -4.405, -9.774], [-1.568, 0.914, -9.77], [-9.226, -1.793, -9.765], [-4.622, 0.893, -9.778], [-4.628, -4.419, -9.766], [-6.144, -1.775, -9.783], [-3.12, -1.755, -9.743], [-3.07, 3.531, -9.722], [-4.616, 0.888, -7.884], [-7.685, -4.426, -7.87], [-9.228, -1.782, -7.865], [-6.147, -1.778, -7.882], [-3.071, 3.542, -7.848], [-4.619, -4.434, -7.863], [-1.543, 0.894, -7.859], [-3.085, -1.776, -7.854], [-6.154, -5.329, -7.257], [-3.08, 0.004, -7.252], [-9.219, -5.326, -7.245], [-7.694, -7.994, -7.252], [-6.154, 0.001, -7.262], [-4.62, 2.662, -7.25], [-4.618, -2.662, -7.246], [-7.686, -2.657, -7.249], [-7.688, -2.662, -5.35], [-6.152, 0.0, -5.356], [-4.616, 2.663, -5.349], [-6.152, -5.328, -5.352], [-4.616, -2.664, -5.346], [-3.077, 0.002, -5.349], [-9.224, -5.328, -5.345], [0.0, 0.001, -5.349], [-9.229, -1.776, -4.723], [-4.614, -4.441, -4.724], [-3.077, -1.775, -4.721], [-7.689, -4.439, -4.721], [-6.152, -1.774, -4.721], [-4.616, 0.888, -4.722], [-3.076, 3.552, -4.724], [-1.538, 0.888, -4.721], [-9.23, -1.776, -2.831], [-4.615, -4.441, -2.831], [-3.077, -1.776, -2.831], [-7.692, -4.441, -2.831], [-6.153, -1.776, -2.831], [-4.615, 0.888, -2.831], [-3.077, 3.553, -2.831], [-1.538, 0.888, -2.831], [-7.692, -6.217, -2.204], [-6.153, -3.553, -2.204], [-4.615, -0.888, -2.204], [-9.23, -3.553, -2.204], [-7.692, -0.888, -2.204], [-6.153, 1.776, -2.204], [-1.538, -0.888, -2.204], [-3.077, 1.776, -2.204], [-7.692, -6.217, -0.317], [-6.153, -3.553, -0.317], [-4.615, -0.888, -0.317], [-9.23, -3.553, -0.317], [-7.692, -0.888, -0.317], [-6.153, 1.776, -0.317], [-1.538, -0.888, -0.317], [-3.077, 1.776, -0.317], [-7.692, -2.664, 0.307], [-6.153, 0.0, 0.307], [-4.615, 2.664, 0.307], [-6.153, -5.329, 0.307], [-4.615, -2.664, 0.307], [-3.077, 0.0, 0.307], [-9.23, -5.329, 0.307], [0.0, 0.0, 0.307], [-7.692, -2.664, 2.2], [-6.153, 0.0, 2.2], [-4.615, 2.664, 2.2], [-6.153, -5.329, 2.2], [-4.615, -2.664, 2.2], [-3.077, 0.0, 2.2], [-9.23, -5.329, 2.2], [0.0, 0.0, 2.2], [-7.692, -6.217, 2.831], [-6.153, -3.553, 2.831], [-4.615, -0.888, 2.831], [-9.23, -3.553, 2.831], [-7.692, -0.888, 2.831], [-6.153, 1.776, 2.831], [-1.538, -0.888, 2.831], [-3.077, 1.776, 2.831], [-7.69, -6.228, 4.715], [-6.151, -3.548, 4.693], [-4.608, -0.892, 4.717], [-9.241, -3.556, 4.728], [-7.705, -0.886, 4.716], [-6.154, 1.777, 4.706], [-1.533, -0.898, 4.735], [-3.069, 1.781, 4.737], [-9.24, -1.787, 5.377], [-4.616, -4.43, 5.327], [-3.068, -1.79, 5.368], [-7.686, -4.442, 5.297], [-6.162, -1.774, 5.311], [-4.617, 0.894, 5.329], [-3.08, 3.554, 5.423], [-1.529, 0.875, 5.366], [-7.666, -4.438, 7.151], [-6.182, -1.77, 7.178], [-4.639, 0.889, 7.203], [-4.612, -4.416, 7.211], [-1.525, 0.869, 7.263], [-3.07, -1.802, 7.273], [-9.234, -1.788, 7.289], [-3.072, 3.552, 7.373], [-3.099, -0.008, 7.805], [-6.124, -5.312, 7.799], [-9.173, -5.335, 7.818], [-6.186, -0.004, 7.804], [-4.648, -2.635, 7.836], [-7.692, -2.691, 7.834], [-4.613, 2.625, 7.984], [-7.7, -7.981, 8.032], [-3.494, 0.023, 9.604], [-8.678, -5.416, 9.6], [-6.26, -5.093, 9.651], [-5.01, -2.375, 9.679], [-5.936, -0.058, 9.703], [-7.432, -2.938, 9.722], [-4.673, 2.218, 9.95], [-7.67, -7.632, 10.04], [-2.464, 1.489, 11.027], [-4.39, -4.195, 11.072], [-3.231, -1.68, 11.098], [-8.493, -1.36, 11.122], [-9.312, -3.874, 11.185], [-0.942, -0.544, 12.317], [-5.737, -0.679, 12.326], [-6.756, -3.269, 12.417], [-7.723, -5.893, 12.488], [-4.786, 1.978, 12.487], [-5.214, -5.254, 13.604], [-4.294, -2.637, 13.603], [-2.446, 2.796, 13.637], [-3.342, 0.02, 13.594], [-9.231, -2.532, 13.674], [-1.818, -1.862, 14.823], [-0.928, 0.794, 14.831], [-5.817, 0.78, 14.798], [-7.691, -4.514, 14.86], [-6.749, -1.856, 14.816], [-4.219, -1.151, 15.978], [-3.31, 1.505, 15.995], [-5.149, -3.82, 15.971], [-10.098, -3.814, 16.031], [-9.164, -1.14, 16.015], [-8.567, -5.769, 17.24], [-7.636, -3.086, 17.199], [-1.774, -0.443, 17.246], [-6.681, -0.402, 17.203], [-5.75, 2.229, 17.22], [-3.294, 2.916, 18.461], [-10.094, -2.378, 18.436], [-4.201, 0.28, 18.425], [-6.088, -5.025, 18.394], [-5.152, -2.387, 18.339], [-2.592, -1.666, 19.733], [-1.741, 0.99, 19.771], [-6.594, 1.049, 19.698], [-8.515, -4.29, 19.725], [-7.592, -1.605, 19.644]]}, "structure_relaxed_in_r2scan": {"lattice_angstrom": [[-3.077, 5.329, 0.0], [-7.692, -7.993, 0.0], [1.69, 0.076, 35.347]], "species": ["Nb", "Nb", "Nb", "Nb", "Nb", "Si", "Pt", "Pt", "Pt", "Pt", "Pt", "Pt", "Pt", "Pt", "Si", "Si", "Si", "Si", "Si", "Si", "Si", "Si", "C", "C", "C", "C", "C", "C", "C", "C", "Si", "Si", "Si", "Si", "Si", "Si", "Si", "Si", "C", "C", "C", "C", "C", "C", "C", "C", "Si", "Si", "Si", "Si", "Si", "Si", "Si", "Si", "C", "C", "C", "C", "C", "C", "C", "C", "Si", "Si", "Si", "Si", "Si", "Si", "Si", "Si", "C", "C", "C", "C", "C", "C", "C", "C", "Si", "Si", "Si", "Si", "Si", "Si", "Si", "Si", "C", "C", "C", "C", "C", "C", "C", "C", "Si", "Si", "Si", "Si", "Si", "Si", "Si", "Si", "C", "C", "C", "C", "C", "C", "C", "C", "Si", "Si", "Si", "Si", "Si", "Si", "Si", "Si", "C", "C", "C", "C", "C", "C", "C", "C", "Si", "Si", "Si", "Si", "Si", "Si", "Si", "Si", "C", "C", "C", "C", "C", "C", "C", "C", "Si", "Si", "Si", "Si", "Si", "Si", "Si", "Si", "Pt", "Pt", "Pt", "Pt", "Pt", "Pt", "Pt", "Pt", "Pt", "Pt", "Nb", "Nb", "Nb", "Nb", "Nb", "Pt", "Pt", "Pt", "Pt", "Pt", "Pt", "Pt", "Pt", "Pt", "Pt", "Nb", "Nb", "Nb", "Nb", "Nb", "Pt", "Pt", "Pt", "Pt", "Pt", "Pt", "Pt", "Pt", "Pt", "Pt"], "cartesian_positions_angstrom": [[-8.74, -6.271, -14.643], [-6.715, -1.069, -14.699], [-7.649, -3.648, -14.658], [-1.805, -1.12, -14.527], [-5.81, 1.638, -14.417], [-9.017, -1.735, -13.248], [-3.406, 1.83, -12.858], [-4.726, -0.563, -12.912], [-5.699, -3.1, -12.88], [-9.666, -3.887, -12.743], [-7.281, -5.34, -12.512], [-7.492, -0.023, -12.497], [-1.16, 0.364, -12.333], [-2.623, -2.054, -12.162], [-3.129, 1.808, -10.499], [-6.136, -3.503, -10.498], [-4.656, -0.848, -10.503], [-9.269, -3.566, -10.445], [-6.149, 1.766, -10.372], [-7.674, -6.205, -10.344], [-7.68, -0.877, -10.342], [-1.507, -0.904, -10.301], [-7.685, -4.398, -9.798], [-1.56, 0.926, -9.781], [-9.221, -1.791, -9.768], [-4.619, 0.891, -9.77], [-4.629, -4.408, -9.754], [-6.148, -1.76, -9.774], [-3.118, -1.746, -9.764], [-3.072, 3.537, -9.714], [-4.612, 0.888, -7.885], [-7.679, -4.426, -7.888], [-9.221, -1.784, -7.874], [-6.144, -1.77, -7.883], [-3.068, 3.544, -7.852], [-4.614, -4.428, -7.861], [-1.535, 0.897, -7.869], [-3.078, -1.774, -7.864], [-6.15, -5.328, -7.257], [-3.071, 0.005, -7.253], [-9.212, -5.323, -7.246], [-7.688, -7.991, -7.249], [-6.149, 0.005, -7.251], [-4.615, 2.664, -7.245], [-4.612, -2.655, -7.241], [-7.679, -2.658, -7.248], [-7.686, -2.662, -5.352], [-6.151, 0.003, -5.354], [-4.615, 2.664, -5.351], [-6.151, -5.327, -5.356], [-4.613, -2.66, -5.347], [-3.074, 0.003, -5.352], [-9.221, -5.326, -5.35], [0.003, 0.003, -5.352], [-9.227, -1.775, -4.723], [-4.614, -4.439, -4.723], [-3.075, -1.774, -4.72], [-7.687, -4.438, -4.72], [-6.152, -1.773, -4.72], [-4.613, 0.889, -4.721], [-3.074, 3.553, -4.724], [-1.536, 0.89, -4.721], [-9.23, -1.776, -2.831], [-4.615, -4.441, -2.831], [-3.077, -1.776, -2.831], [-7.692, -4.441, -2.831], [-6.153, -1.776, -2.831], [-4.615, 0.888, -2.831], [-3.077, 3.553, -2.831], [-1.538, 0.888, -2.831], [-7.692, -6.217, -2.204], [-6.153, -3.553, -2.204], [-4.615, -0.888, -2.204], [-9.23, -3.553, -2.204], [-7.692, -0.888, -2.204], [-6.153, 1.776, -2.204], [-1.538, -0.888, -2.204], [-3.077, 1.776, -2.204], [-7.692, -6.217, -0.317], [-6.153, -3.553, -0.317], [-4.615, -0.888, -0.317], [-9.23, -3.553, -0.317], [-7.692, -0.888, -0.317], [-6.153, 1.776, -0.317], [-1.538, -0.888, -0.317], [-3.077, 1.776, -0.317], [-7.692, -2.664, 0.307], [-6.153, 0.0, 0.307], [-4.615, 2.664, 0.307], [-6.153, -5.329, 0.307], [-4.615, -2.664, 0.307], [-3.077, 0.0, 0.307], [-9.23, -5.329, 0.307], [0.0, 0.0, 0.307], [-7.692, -2.664, 2.2], [-6.153, 0.0, 2.2], [-4.615, 2.664, 2.2], [-6.153, -5.329, 2.2], [-4.615, -2.664, 2.2], [-3.077, 0.0, 2.2], [-9.23, -5.329, 2.2], [0.0, 0.0, 2.2], [-7.692, -6.217, 2.831], [-6.153, -3.553, 2.831], [-4.615, -0.888, 2.831], [-9.23, -3.553, 2.831], [-7.692, -0.888, 2.831], [-6.153, 1.776, 2.831], [-1.538, -0.888, 2.831], [-3.077, 1.776, 2.831], [-7.687, -6.226, 4.718], [-6.145, -3.549, 4.697], [-4.604, -0.889, 4.72], [-9.237, -3.553, 4.729], [-7.699, -0.885, 4.716], [-6.149, 1.781, 4.71], [-1.527, -0.895, 4.738], [-3.064, 1.784, 4.742], [-9.234, -1.782, 5.371], [-4.608, -4.431, 5.324], [-3.061, -1.784, 5.365], [-7.68, -4.439, 5.297], [-6.156, -1.772, 5.307], [-4.611, 0.896, 5.332], [-3.072, 3.558, 5.416], [-1.523, 0.879, 5.367], [-7.658, -4.436, 7.151], [-6.166, -1.768, 7.172], [-4.622, 0.893, 7.208], [-4.598, -4.425, 7.207], [-1.513, 0.875, 7.268], [-3.057, -1.792, 7.273], [-9.22, -1.785, 7.285], [-3.057, 3.557, 7.368], [-3.083, 0.001, 7.824], [-6.114, -5.308, 7.796], [-9.158, -5.328, 7.824], [-6.165, -0.005, 7.81], [-4.631, -2.643, 7.814], [-7.672, -2.688, 7.83], [-4.601, 2.634, 7.972], [-7.681, -7.976, 8.026], [-3.491, 0.031, 9.633], [-8.683, -5.439, 9.612], [-6.264, -5.102, 9.648], [-5.003, -2.436, 9.648], [-5.933, -0.059, 9.715], [-7.406, -2.872, 9.718], [-4.654, 2.267, 9.921], [-7.617, -7.63, 10.027], [-2.554, 1.586, 11.034], [-4.422, -4.243, 11.088], [-3.255, -1.744, 11.067], [-8.54, -1.374, 11.124], [-9.31, -3.874, 11.195], [-1.005, -0.488, 12.222], [-5.709, -0.683, 12.302], [-6.765, -3.241, 12.41], [-7.773, -5.874, 12.496], [-4.832, 1.965, 12.545], [-5.273, -5.283, 13.647], [-4.336, -2.668, 13.626], [-2.494, 2.808, 13.619], [-3.383, 0.003, 13.578], [-9.271, -2.535, 13.689], [-1.843, -1.84, 14.815], [-0.953, 0.801, 14.816], [-5.865, 0.773, 14.809], [-7.717, -4.511, 14.864], [-6.779, -1.858, 14.826], [-4.244, -1.149, 15.986], [-3.351, 1.501, 15.985], [-5.186, -3.823, 16.003], [-10.133, -3.823, 16.048], [-9.196, -1.152, 16.046], [-8.578, -5.784, 17.226], [-7.656, -3.089, 17.214], [-1.788, -0.44, 17.234], [-6.7, -0.4, 17.201], [-5.764, 2.235, 17.204], [-3.304, 2.922, 18.451], [-10.117, -2.374, 18.463], [-4.209, 0.29, 18.425], [-6.094, -5.018, 18.433], [-5.174, -2.374, 18.362], [-2.606, -1.671, 19.741], [-1.774, 0.975, 19.799], [-6.602, 1.06, 19.713], [-8.536, -4.293, 19.721], [-7.6, -1.601, 19.692]]}}, {"contact_face": "(110)", "contact_strains_percent": [-3.3, -4.4], "area_angstrom2": 57.4, "formula": "C63Nb16Pt36Si70", "electron_barrier_eV": 0.58, "hole_barrier_eV": 2.33, "interface_energy_J_per_m2": 1.12, "rough_electron_barrier_at_the_opposite_face_eV": 1.43, "k_mesh": [4, 4, 1], "largest_force_eV_per_angstrom": 0.072, "relaxation_settled": true, "thickest_mixed_layer_angstrom": 0.0, "contact_atoms": 52, "contact_atoms_over_3.6_angstrom_from_the_semiconductors": 36, "structure_from_the_learned_potential": {"lattice_angstrom": [[6.153, 5.329, 0.0], [-7.692, 2.664, 0.0], [-0.203, -2.259, 38.979]], "species": ["Nb", "Nb", "Nb", "Pt", "Pt", "Pt", "Pt", "Pt", "Pt", "Nb", "Nb", "Pt", "Nb", "Pt", "Pt", "Pt", "Pt", "Pt", "Si", "Si", "Si", "Si", "Si", "Si", "Si", "C", "C", "C", "C", "C", "C", "C", "Si", "Si", "Si", "Si", "Si", "Si", "Si", "C", "C", "C", "C", "C", "C", "C", "Si", "Si", "Si", "Si", "Si", "Si", "Si", "C", "C", "C", "C", "C", "C", "C", "Si", "Si", "Si", "Si", "Si", "Si", "Si", "C", "C", "C", "C", "C", "C", "C", "Si", "Si", "Si", "Si", "Si", "Si", "Si", "C", "C", "C", "C", "C", "C", "C", "Si", "Si", "Si", "Si", "Si", "Si", "Si", "C", "C", "C", "C", "C", "C", "C", "Si", "Si", "Si", "Si", "Si", "Si", "Si", "C", "C", "C", "C", "C", "C", "C", "Si", "Si", "Si", "Si", "Si", "Si", "Si", "C", "C", "C", "C", "C", "C", "C", "Si", "Si", "Si", "Si", "Si", "Si", "Si", "C", "C", "C", "C", "C", "C", "C", "Si", "Si", "Si", "Si", "Si", "Si", "Si", "Pt", "Pt", "Pt", "Pt", "Pt", "Pt", "Nb", "Pt", "Pt", "Nb", "Nb", "Pt", "Pt", "Nb", "Pt", "Pt", "Nb", "Nb", "Nb", "Pt", "Pt", "Pt", "Pt", "Pt", "Pt", "Nb", "Nb", "Nb", "Pt", "Pt", "Pt", "Pt", "Pt", "Pt"], "cartesian_positions_angstrom": [[-2.707, 6.158, -15.106], [-4.249, 1.721, -15.323], [0.408, 2.581, -15.615], [-1.656, 0.804, -15.66], [2.45, 4.358, -15.653], [-0.125, 5.253, -15.306], [-2.178, 3.462, -15.222], [-4.793, 4.406, -14.912], [-6.825, 2.65, -14.927], [3.309, 5.411, -13.271], [-1.25, 4.476, -12.926], [0.647, 6.347, -12.786], [-5.914, 3.635, -12.608], [-0.676, 1.906, -12.956], [-3.804, 5.327, -12.496], [-1.934, 7.227, -12.578], [-3.296, 2.609, -12.658], [1.374, 3.741, -12.729], [-0.009, 7.013, -10.466], [-0.093, 1.827, -10.527], [-4.507, 4.505, -10.356], [4.653, 4.42, -10.413], [-3.119, 1.821, -10.408], [1.521, 4.391, -10.443], [-1.564, 4.436, -10.34], [-6.151, 3.563, -9.981], [-1.57, 0.898, -9.812], [1.54, 6.184, -9.778], [3.086, 3.594, -9.716], [-1.534, 6.214, -9.699], [-3.075, 3.547, -9.655], [-0.006, 3.537, -9.738], [-6.154, 3.558, -7.954], [-1.546, 0.898, -7.899], [1.536, 6.207, -7.884], [3.085, 3.571, -7.847], [-1.533, 6.216, -7.839], [-0.002, 3.544, -7.866], [-3.077, 3.552, -7.811], [0.006, 0.019, -7.283], [-4.638, 2.662, -7.27], [1.545, 2.652, -7.272], [3.08, 5.344, -7.24], [-1.535, 2.657, -7.231], [0.008, 5.32, -7.238], [-3.076, 5.338, -7.22], [-4.628, 2.664, -5.361], [-3.075, 5.334, -5.338], [-1.535, 2.66, -5.345], [0.006, 5.326, -5.349], [0.006, 0.01, -5.366], [1.541, 2.658, -5.362], [3.079, 5.336, -5.348], [-6.154, 3.554, -4.722], [3.073, 3.555, -4.72], [-3.081, 3.55, -4.723], [-1.532, 6.223, -4.723], [-1.533, 0.885, -4.718], [0.004, 3.549, -4.72], [1.539, 6.22, -4.72], [-6.153, 3.553, -2.831], [3.077, 3.553, -2.831], [-3.077, 3.553, -2.831], [-1.538, 6.217, -2.831], [-1.538, 0.888, -2.831], [0.0, 3.553, -2.831], [1.538, 6.217, -2.831], [0.0, 1.776, -2.204], [1.538, 4.441, -2.204], [-4.615, 4.441, -2.204], [4.615, 4.441, -2.204], [-3.077, 1.776, -2.204], [-1.538, 4.441, -2.204], [0.0, 7.105, -2.204], [0.0, 1.776, -0.317], [1.538, 4.441, -0.317], [-4.615, 4.441, -0.317], [4.615, 4.441, -0.317], [-3.077, 1.776, -0.317], [-1.538, 4.441, -0.317], [0.0, 7.105, -0.317], [-4.615, 2.664, 0.307], [-3.077, 5.329, 0.307], [-1.538, 2.664, 0.307], [0.0, 5.329, 0.307], [0.0, 0.0, 0.307], [1.538, 2.664, 0.307], [3.077, 5.329, 0.307], [-4.615, 2.664, 2.2], [-3.077, 5.329, 2.2], [-1.538, 2.664, 2.2], [0.0, 5.329, 2.2], [0.0, 0.0, 2.2], [1.538, 2.664, 2.2], [3.077, 5.329, 2.2], [0.0, 1.776, 2.831], [1.538, 4.441, 2.831], [-4.615, 4.441, 2.831], [4.615, 4.441, 2.831], [-3.077, 1.776, 2.831], [-1.538, 4.441, 2.831], [0.0, 7.105, 2.831], [0.002, 1.774, 4.714], [1.539, 4.439, 4.718], [-4.613, 4.44, 4.716], [4.615, 4.44, 4.714], [-3.078, 1.776, 4.715], [-1.54, 4.437, 4.714], [-0.001, 7.102, 4.714], [-6.15, 3.549, 5.344], [3.079, 3.551, 5.353], [-3.076, 3.55, 5.355], [-1.54, 6.211, 5.344], [-1.539, 0.89, 5.343], [-0.003, 3.55, 5.35], [1.538, 6.217, 5.351], [-1.539, 0.889, 7.219], [-1.542, 6.21, 7.221], [-6.154, 3.546, 7.219], [-0.007, 3.551, 7.228], [3.08, 3.547, 7.234], [1.541, 6.22, 7.231], [-3.074, 3.549, 7.238], [-1.545, 7.986, 7.838], [1.531, 2.659, 7.846], [0.0, 5.331, 7.862], [3.082, 5.329, 7.861], [-4.612, 2.669, 7.876], [-1.54, 2.657, 7.886], [-3.071, 5.32, 7.886], [6.144, 5.318, 9.706], [1.521, 2.647, 9.715], [-0.002, 5.343, 9.741], [3.092, 5.333, 9.738], [-4.61, 2.681, 9.766], [-1.542, 2.65, 9.781], [-3.063, 5.314, 9.781], [1.551, 6.229, 10.367], [-0.002, 3.561, 10.369], [3.059, 3.541, 10.334], [-6.176, 3.543, 10.349], [-1.53, 6.221, 10.4], [-1.528, 0.87, 10.414], [-3.064, 3.542, 10.461], [1.654, 6.133, 12.214], [0.108, 3.728, 12.214], [2.829, 3.54, 12.152], [-6.456, 3.368, 12.204], [-1.49, 6.498, 12.279], [-1.256, 0.716, 12.306], [-3.028, 3.512, 12.365], [-4.816, 4.348, 13.543], [-1.458, 4.634, 13.719], [-2.859, 1.608, 13.755], [0.268, 6.981, 13.888], [4.359, 4.166, 13.74], [0.085, 2.069, 13.86], [1.588, 4.53, 14.125], [-6.007, 3.411, 15.934], [3.214, 5.16, 16.185], [-3.89, 5.133, 16.074], [-0.945, 1.624, 16.343], [-1.398, 4.269, 16.673], [-3.483, 2.524, 16.674], [0.634, 6.092, 16.611], [1.175, 3.35, 16.405], [-1.819, 6.911, 16.031], [2.062, 4.394, 18.756], [-2.57, 3.519, 19.057], [-0.995, 7.927, 18.505], [-0.019, 2.596, 18.788], [1.521, 7.068, 19.15], [-3.051, 6.137, 18.398], [4.104, 6.166, 18.731], [-0.507, 5.307, 19.158], [-5.087, 4.37, 18.388], [0.351, 6.37, 21.522], [-4.238, 5.45, 20.924], [-1.183, 1.914, 21.222], [-1.726, 4.603, 21.595], [-6.291, 3.658, 20.847], [2.926, 5.461, 21.223], [-3.756, 2.833, 21.597], [-2.168, 7.233, 20.852], [0.888, 3.697, 21.214]]}, "structure_relaxed_in_r2scan": {"lattice_angstrom": [[6.153, 5.329, 0.0], [-7.692, 2.664, 0.0], [-0.394, -2.027, 38.979]], "species": ["Nb", "Nb", "Nb", "Pt", "Pt", "Pt", "Pt", "Pt", "Pt", "Nb", "Nb", "Pt", "Nb", "Pt", "Pt", "Pt", "Pt", "Pt", "Si", "Si", "Si", "Si", "Si", "Si", "Si", "C", "C", "C", "C", "C", "C", "C", "Si", "Si", "Si", "Si", "Si", "Si", "Si", "C", "C", "C", "C", "C", "C", "C", "Si", "Si", "Si", "Si", "Si", "Si", "Si", "C", "C", "C", "C", "C", "C", "C", "Si", "Si", "Si", "Si", "Si", "Si", "Si", "C", "C", "C", "C", "C", "C", "C", "Si", "Si", "Si", "Si", "Si", "Si", "Si", "C", "C", "C", "C", "C", "C", "C", "Si", "Si", "Si", "Si", "Si", "Si", "Si", "C", "C", "C", "C", "C", "C", "C", "Si", "Si", "Si", "Si", "Si", "Si", "Si", "C", "C", "C", "C", "C", "C", "C", "Si", "Si", "Si", "Si", "Si", "Si", "Si", "C", "C", "C", "C", "C", "C", "C", "Si", "Si", "Si", "Si", "Si", "Si", "Si", "C", "C", "C", "C", "C", "C", "C", "Si", "Si", "Si", "Si", "Si", "Si", "Si", "Pt", "Pt", "Pt", "Pt", "Pt", "Pt", "Nb", "Pt", "Pt", "Nb", "Nb", "Pt", "Pt", "Nb", "Pt", "Pt", "Nb", "Nb", "Nb", "Pt", "Pt", "Pt", "Pt", "Pt", "Pt", "Nb", "Nb", "Nb", "Pt", "Pt", "Pt", "Pt", "Pt", "Pt"], "cartesian_positions_angstrom": [[-2.696, 6.171, -15.109], [-4.207, 1.692, -15.329], [0.462, 2.537, -15.701], [-1.598, 0.772, -15.758], [2.49, 4.298, -15.739], [-0.077, 5.211, -15.285], [-2.113, 3.416, -15.162], [-4.74, 4.379, -14.859], [-6.794, 2.648, -14.898], [3.26, 5.514, -13.377], [-1.294, 4.56, -12.912], [0.539, 6.443, -12.784], [-5.962, 3.714, -12.603], [-0.707, 1.998, -13.013], [-3.824, 5.367, -12.484], [-2.05, 7.326, -12.62], [-3.342, 2.646, -12.611], [1.362, 3.84, -12.807], [-0.015, 7.014, -10.469], [-0.104, 1.818, -10.519], [-4.512, 4.488, -10.356], [4.649, 4.403, -10.42], [-3.13, 1.82, -10.39], [1.522, 4.388, -10.459], [-1.57, 4.435, -10.324], [-6.158, 3.563, -9.972], [-1.577, 0.886, -9.808], [1.533, 6.18, -9.77], [3.079, 3.584, -9.718], [-1.535, 6.213, -9.689], [-3.077, 3.544, -9.639], [-0.008, 3.532, -9.745], [-6.157, 3.559, -7.944], [-1.551, 0.891, -7.895], [1.534, 6.2, -7.881], [3.082, 3.568, -7.85], [-1.533, 6.214, -7.839], [-0.002, 3.542, -7.87], [-3.078, 3.55, -7.805], [0.004, 0.016, -7.272], [-4.641, 2.658, -7.26], [1.543, 2.653, -7.262], [3.077, 5.338, -7.231], [-1.535, 2.654, -7.225], [0.004, 5.317, -7.231], [-3.078, 5.336, -7.212], [-4.631, 2.662, -5.358], [-3.078, 5.333, -5.337], [-1.535, 2.658, -5.344], [0.003, 5.323, -5.348], [0.004, 0.008, -5.363], [1.539, 2.656, -5.36], [3.077, 5.333, -5.347], [-6.156, 3.553, -4.715], [3.072, 3.554, -4.714], [-3.082, 3.548, -4.719], [-1.535, 6.222, -4.718], [-1.536, 0.884, -4.713], [0.003, 3.548, -4.714], [1.537, 6.218, -4.714], [-6.153, 3.553, -2.831], [3.077, 3.553, -2.831], [-3.077, 3.553, -2.831], [-1.538, 6.217, -2.831], [-1.538, 0.888, -2.831], [0.0, 3.553, -2.831], [1.538, 6.217, -2.831], [0.0, 1.776, -2.204], [1.538, 4.441, -2.204], [-4.615, 4.441, -2.204], [4.615, 4.441, -2.204], [-3.077, 1.776, -2.204], [-1.538, 4.441, -2.204], [0.0, 7.105, -2.204], [0.0, 1.776, -0.317], [1.538, 4.441, -0.317], [-4.615, 4.441, -0.317], [4.615, 4.441, -0.317], [-3.077, 1.776, -0.317], [-1.538, 4.441, -0.317], [0.0, 7.105, -0.317], [-4.615, 2.664, 0.307], [-3.077, 5.329, 0.307], [-1.538, 2.664, 0.307], [0.0, 5.329, 0.307], [0.0, 0.0, 0.307], [1.538, 2.664, 0.307], [3.077, 5.329, 0.307], [-4.615, 2.664, 2.2], [-3.077, 5.329, 2.2], [-1.538, 2.664, 2.2], [0.0, 5.329, 2.2], [0.0, 0.0, 2.2], [1.538, 2.664, 2.2], [3.077, 5.329, 2.2], [0.0, 1.776, 2.831], [1.538, 4.441, 2.831], [-4.615, 4.441, 2.831], [4.615, 4.441, 2.831], [-3.077, 1.776, 2.831], [-1.538, 4.441, 2.831], [0.0, 7.105, 2.831], [0.0, 1.775, 4.714], [1.538, 4.439, 4.719], [-4.613, 4.438, 4.716], [4.614, 4.44, 4.714], [-3.078, 1.777, 4.714], [-1.54, 4.438, 4.713], [-0.001, 7.102, 4.714], [-6.151, 3.548, 5.342], [3.079, 3.55, 5.351], [-3.076, 3.55, 5.354], [-1.541, 6.211, 5.344], [-1.541, 0.89, 5.343], [-0.004, 3.551, 5.348], [1.539, 6.218, 5.35], [-1.541, 0.89, 7.223], [-1.543, 6.209, 7.225], [-6.153, 3.546, 7.222], [-0.008, 3.55, 7.231], [3.081, 3.545, 7.236], [1.542, 6.221, 7.233], [-3.074, 3.55, 7.243], [-1.546, 7.986, 7.828], [1.53, 2.658, 7.84], [0.002, 5.332, 7.856], [3.08, 5.327, 7.856], [-4.611, 2.669, 7.878], [-1.542, 2.658, 7.887], [-3.073, 5.319, 7.888], [6.146, 5.318, 9.699], [1.522, 2.644, 9.714], [-0.001, 5.342, 9.738], [3.092, 5.33, 9.739], [-4.608, 2.686, 9.781], [-1.549, 2.649, 9.796], [-3.06, 5.311, 9.798], [1.554, 6.228, 10.371], [0.002, 3.563, 10.369], [3.053, 3.539, 10.334], [-6.183, 3.542, 10.344], [-1.521, 6.225, 10.387], [-1.528, 0.861, 10.407], [-3.063, 3.545, 10.484], [1.668, 6.126, 12.22], [0.117, 3.742, 12.214], [2.8, 3.514, 12.155], [-6.472, 3.36, 12.202], [-1.471, 6.514, 12.266], [-1.262, 0.686, 12.302], [-3.038, 3.521, 12.421], [-4.858, 4.341, 13.541], [-1.429, 4.654, 13.709], [-2.849, 1.58, 13.742], [0.289, 6.967, 13.868], [4.367, 4.09, 13.697], [0.035, 2.083, 13.816], [1.607, 4.528, 14.151], [-5.993, 3.411, 15.901], [3.267, 5.146, 16.166], [-3.839, 5.09, 16.056], [-0.93, 1.63, 16.301], [-1.352, 4.248, 16.692], [-3.455, 2.503, 16.687], [0.665, 6.086, 16.554], [1.234, 3.332, 16.398], [-1.789, 6.907, 16.009], [2.07, 4.416, 18.716], [-2.518, 3.494, 19.122], [-0.958, 7.892, 18.473], [0.023, 2.574, 18.748], [1.555, 7.069, 19.193], [-3.034, 6.116, 18.375], [4.145, 6.162, 18.669], [-0.474, 5.292, 19.184], [-5.053, 4.345, 18.343], [0.316, 6.434, 21.585], [-4.249, 5.477, 20.864], [-1.219, 1.962, 21.209], [-1.753, 4.676, 21.641], [-6.298, 3.706, 20.782], [2.9, 5.52, 21.177], [-3.792, 2.87, 21.675], [-2.18, 7.261, 20.784], [0.861, 3.748, 21.177]]}}, {"contact_face": "(013)", "contact_strains_percent": [-3.4, -3.7], "area_angstrom2": 57.4, "formula": "C56Nb15Pt34Si65", "electron_barrier_eV": 0.69, "hole_barrier_eV": 2.22, "interface_energy_J_per_m2": 1.38, "rough_electron_barrier_at_the_opposite_face_eV": 1.34, "k_mesh": [4, 4, 1], "largest_force_eV_per_angstrom": 0.085, "relaxation_settled": true, "thickest_mixed_layer_angstrom": 0.4, "contact_atoms": 49, "contact_atoms_over_3.6_angstrom_from_the_semiconductors": 30, "structure_from_the_learned_potential": {"lattice_angstrom": [[6.153, 5.329, 0.0], [-7.692, 2.664, 0.0], [1.678, -3.086, 35.949]], "species": ["Nb", "Nb", "Pt", "Pt", "Nb", "Pt", "Pt", "Pt", "Pt", "Si", "Si", "Nb", "Nb", "Pt", "Pt", "Pt", "Pt", "Pt", "Si", "Si", "Si", "Si", "Si", "Si", "Si", "C", "C", "C", "C", "C", "C", "C", "Si", "Si", "Si", "Si", "Si", "Si", "Si", "C", "C", "C", "C", "C", "C", "C", "Si", "Si", "Si", "Si", "Si", "Si", "Si", "C", "C", "C", "C", "C", "C", "C", "Si", "Si", "Si", "Si", "Si", "Si", "Si", "C", "C", "C", "C", "C", "C", "C", "Si", "Si", "Si", "Si", "Si", "Si", "Si", "C", "C", "C", "C", "C", "C", "C", "Si", "Si", "Si", "Si", "Si", "Si", "Si", "C", "C", "C", "C", "C", "C", "C", "Si", "Si", "Si", "Si", "Si", "Si", "Si", "C", "C", "C", "C", "C", "C", "C", "Si", "Si", "Si", "Si", "Si", "Si", "Si", "C", "C", "C", "C", "C", "C", "C", "Si", "Si", "Si", "Si", "Si", "Si", "Si", "Pt", "Pt", "Pt", "Pt", "Pt", "Nb", "Pt", "Pt", "Pt", "Pt", "Nb", "Nb", "Nb", "Pt", "Pt", "Pt", "Pt", "Pt", "Nb", "Nb", "Nb", "Pt", "Pt", "Pt", "Pt", "Pt", "Pt", "Nb", "Nb", "Nb", "Pt", "Pt", "Pt"], "cartesian_positions_angstrom": [[-5.976, 2.38, -15.25], [-3.863, 4.136, -15.215], [-0.836, 0.542, -15.176], [3.279, 4.094, -15.147], [-1.838, 5.896, -15.151], [1.238, 2.339, -15.137], [-3.42, 1.5, -15.135], [-1.319, 3.245, -15.107], [0.716, 5.042, -15.078], [2.318, 5.177, -12.967], [-4.466, 2.638, -12.926], [-2.046, 1.702, -12.876], [0.337, 3.617, -12.773], [-2.153, 4.412, -12.739], [4.641, 4.39, -12.718], [-0.105, 6.404, -12.731], [-4.883, 4.973, -12.681], [0.436, 0.982, -12.642], [-1.6, 4.463, -10.446], [0.021, 1.698, -10.414], [1.586, 4.463, -10.427], [4.624, 4.436, -10.399], [-0.021, 7.066, -10.414], [-3.094, 1.809, -10.391], [-4.634, 4.471, -10.376], [0.0, 3.545, -9.915], [-1.544, 0.892, -9.755], [1.545, 6.223, -9.77], [-3.106, 3.573, -9.737], [-6.138, 3.52, -9.736], [-1.549, 6.209, -9.731], [3.082, 3.572, -9.724], [0.006, 3.555, -7.931], [-1.54, 0.893, -7.867], [1.544, 6.22, -7.873], [-1.543, 6.216, -7.86], [-3.085, 3.56, -7.858], [-6.149, 3.541, -7.858], [3.079, 3.563, -7.849], [-1.529, 2.676, -7.271], [0.004, 5.32, -7.269], [1.531, 2.666, -7.266], [6.152, 5.328, -7.241], [3.078, 5.338, -7.238], [-4.614, 2.66, -7.233], [-3.08, 5.331, -7.231], [-4.613, 2.663, -5.344], [-3.076, 5.33, -5.344], [-1.532, 2.669, -5.361], [0.002, 5.324, -5.361], [-0.0, 0.001, -5.35], [1.534, 2.667, -5.359], [3.078, 5.333, -5.347], [-6.153, 3.555, -4.721], [3.074, 3.553, -4.72], [-3.072, 3.551, -4.72], [-1.534, 6.216, -4.721], [-1.537, 0.892, -4.721], [0.001, 3.553, -4.722], [1.536, 6.215, -4.719], [-6.153, 3.553, -2.831], [3.077, 3.553, -2.831], [-3.077, 3.553, -2.831], [-1.538, 6.217, -2.831], [-1.538, 0.888, -2.831], [0.0, 3.553, -2.831], [1.538, 6.217, -2.831], [0.0, 1.776, -2.204], [1.538, 4.441, -2.204], [-4.615, 4.441, -2.204], [4.615, 4.441, -2.204], [-3.077, 1.776, -2.204], [-1.538, 4.441, -2.204], [0.0, 7.105, -2.204], [0.0, 1.776, -0.317], [1.538, 4.441, -0.317], [-4.615, 4.441, -0.317], [4.615, 4.441, -0.317], [-3.077, 1.776, -0.317], [-1.538, 4.441, -0.317], [0.0, 7.105, -0.317], [-4.615, 2.664, 0.307], [-3.077, 5.329, 0.307], [-1.538, 2.664, 0.307], [0.0, 5.329, 0.307], [0.0, 0.0, 0.307], [1.538, 2.664, 0.307], [3.077, 5.329, 0.307], [-4.615, 2.664, 2.2], [-3.077, 5.329, 2.2], [-1.538, 2.664, 2.2], [0.0, 5.329, 2.2], [0.0, 0.0, 2.2], [1.538, 2.664, 2.2], [3.077, 5.329, 2.2], [0.0, 1.776, 2.831], [1.538, 4.441, 2.831], [-4.615, 4.441, 2.831], [4.615, 4.441, 2.831], [-3.077, 1.776, 2.831], [-1.538, 4.441, 2.831], [0.0, 7.105, 2.831], [0.001, 1.773, 4.712], [1.538, 4.442, 4.713], [-4.615, 4.438, 4.715], [4.617, 4.439, 4.702], [-3.08, 1.776, 4.718], [-1.543, 4.436, 4.709], [0.004, 7.102, 4.714], [-6.15, 3.547, 5.358], [3.079, 3.554, 5.332], [-3.079, 3.549, 5.368], [-1.535, 6.212, 5.328], [-1.541, 0.886, 5.334], [-0.004, 3.554, 5.344], [1.538, 6.215, 5.376], [-1.545, 6.219, 7.196], [3.087, 3.557, 7.203], [-1.541, 0.873, 7.206], [-0.008, 3.557, 7.219], [-6.159, 3.547, 7.243], [-3.072, 3.554, 7.26], [1.54, 6.207, 7.273], [1.544, 2.678, 7.824], [-1.545, 7.983, 7.836], [-3.072, 5.338, 7.84], [-1.53, 2.643, 7.863], [3.085, 5.318, 7.875], [-0.022, 5.33, 7.884], [-4.617, 2.663, 7.909], [1.444, 2.712, 9.666], [-3.019, 5.656, 9.696], [5.883, 5.173, 9.705], [-1.359, 2.501, 9.722], [3.322, 5.151, 9.752], [-0.181, 5.338, 9.755], [-4.577, 2.689, 9.773], [-4.575, 4.573, 11.085], [1.5, 4.53, 11.133], [-3.022, 1.665, 11.192], [-1.724, 4.32, 11.204], [-0.029, 7.165, 11.217], [0.17, 1.645, 11.534], [-3.122, 6.16, 13.02], [-7.295, 2.647, 13.651], [-5.254, 4.462, 13.682], [-2.113, 0.94, 13.71], [-4.69, 1.81, 13.701], [-0.592, 5.412, 13.72], [-2.721, 3.62, 13.774], [-0.134, 2.814, 13.815], [2.032, 4.496, 13.817], [-1.172, 3.972, 16.077], [0.906, 5.732, 16.047], [-3.2, 2.167, 16.056], [3.483, 4.853, 16.102], [-0.641, 1.3, 16.081], [1.397, 3.075, 16.102], [-5.785, 3.08, 16.06], [-3.744, 4.872, 16.061], [-1.691, 6.63, 16.046], [0.888, 1.601, 18.438], [2.934, 3.376, 18.426], [4.994, 5.151, 18.416], [-2.215, 5.16, 18.428], [-0.155, 6.935, 18.404], [-4.265, 3.388, 18.41], [2.405, 6.067, 18.427], [-1.697, 2.51, 18.453], [0.348, 4.285, 18.441]]}, "structure_relaxed_in_r2scan": {"lattice_angstrom": [[6.153, 5.329, 0.0], [-7.692, 2.664, 0.0], [1.674, -3.162, 35.952]], "species": ["Nb", "Nb", "Pt", "Pt", "Nb", "Pt", "Pt", "Pt", "Pt", "Si", "Si", "Nb", "Nb", "Pt", "Pt", "Pt", "Pt", "Pt", "Si", "Si", "Si", "Si", "Si", "Si", "Si", "C", "C", "C", "C", "C", "C", "C", "Si", "Si", "Si", "Si", "Si", "Si", "Si", "C", "C", "C", "C", "C", "C", "C", "Si", "Si", "Si", "Si", "Si", "Si", "Si", "C", "C", "C", "C", "C", "C", "C", "Si", "Si", "Si", "Si", "Si", "Si", "Si", "C", "C", "C", "C", "C", "C", "C", "Si", "Si", "Si", "Si", "Si", "Si", "Si", "C", "C", "C", "C", "C", "C", "C", "Si", "Si", "Si", "Si", "Si", "Si", "Si", "C", "C", "C", "C", "C", "C", "C", "Si", "Si", "Si", "Si", "Si", "Si", "Si", "C", "C", "C", "C", "C", "C", "C", "Si", "Si", "Si", "Si", "Si", "Si", "Si", "C", "C", "C", "C", "C", "C", "C", "Si", "Si", "Si", "Si", "Si", "Si", "Si", "Pt", "Pt", "Pt", "Pt", "Pt", "Nb", "Pt", "Pt", "Pt", "Pt", "Nb", "Nb", "Nb", "Pt", "Pt", "Pt", "Pt", "Pt", "Nb", "Nb", "Nb", "Pt", "Pt", "Pt", "Pt", "Pt", "Pt", "Nb", "Nb", "Nb", "Pt", "Pt", "Pt"], "cartesian_positions_angstrom": [[-6.02, 2.433, -15.29], [-3.871, 4.208, -15.235], [-0.868, 0.606, -15.206], [3.264, 4.144, -15.191], [-1.851, 5.96, -15.198], [1.223, 2.392, -15.148], [-3.468, 1.557, -15.133], [-1.329, 3.3, -15.088], [0.684, 5.083, -15.082], [2.293, 5.238, -13.075], [-4.502, 2.682, -12.934], [-2.047, 1.808, -12.901], [0.327, 3.649, -12.72], [-2.17, 4.526, -12.781], [4.57, 4.468, -12.749], [-0.084, 6.437, -12.736], [-4.919, 4.974, -12.664], [0.396, 0.997, -12.642], [-1.612, 4.457, -10.459], [0.022, 1.677, -10.404], [1.58, 4.442, -10.407], [4.623, 4.437, -10.399], [-0.01, 7.048, -10.407], [-3.06, 1.789, -10.404], [-4.632, 4.454, -10.364], [-0.01, 3.53, -9.907], [-1.532, 0.872, -9.722], [1.56, 6.206, -9.771], [-3.104, 3.553, -9.738], [-6.13, 3.503, -9.726], [-1.55, 6.203, -9.734], [3.087, 3.562, -9.728], [0.004, 3.545, -7.923], [-1.534, 0.882, -7.853], [1.552, 6.211, -7.878], [-1.543, 6.209, -7.865], [-3.084, 3.549, -7.864], [-6.145, 3.527, -7.855], [3.085, 3.556, -7.852], [-1.529, 2.668, -7.26], [0.008, 5.314, -7.268], [1.534, 2.658, -7.264], [6.157, 5.318, -7.226], [3.08, 5.328, -7.227], [-4.608, 2.649, -7.227], [-3.077, 5.321, -7.227], [-4.612, 2.657, -5.345], [-3.076, 5.324, -5.345], [-1.531, 2.666, -5.357], [0.004, 5.319, -5.362], [0.003, -0.006, -5.344], [1.535, 2.662, -5.359], [3.077, 5.328, -5.344], [-6.151, 3.552, -4.716], [3.075, 3.549, -4.717], [-3.073, 3.547, -4.715], [-1.534, 6.211, -4.717], [-1.536, 0.889, -4.716], [0.002, 3.55, -4.718], [1.536, 6.211, -4.714], [-6.153, 3.553, -2.831], [3.077, 3.553, -2.831], [-3.077, 3.553, -2.831], [-1.538, 6.217, -2.831], [-1.538, 0.888, -2.831], [0.0, 3.553, -2.831], [1.538, 6.217, -2.831], [0.0, 1.776, -2.204], [1.538, 4.441, -2.204], [-4.615, 4.441, -2.204], [4.615, 4.441, -2.204], [-3.077, 1.776, -2.204], [-1.538, 4.441, -2.204], [0.0, 7.105, -2.204], [0.0, 1.776, -0.317], [1.538, 4.441, -0.317], [-4.615, 4.441, -0.317], [4.615, 4.441, -0.317], [-3.077, 1.776, -0.317], [-1.538, 4.441, -0.317], [0.0, 7.105, -0.317], [-4.615, 2.664, 0.307], [-3.077, 5.329, 0.307], [-1.538, 2.664, 0.307], [0.0, 5.329, 0.307], [0.0, 0.0, 0.307], [1.538, 2.664, 0.307], [3.077, 5.329, 0.307], [-4.615, 2.664, 2.2], [-3.077, 5.329, 2.2], [-1.538, 2.664, 2.2], [0.0, 5.329, 2.2], [0.0, 0.0, 2.2], [1.538, 2.664, 2.2], [3.077, 5.329, 2.2], [0.0, 1.776, 2.831], [1.538, 4.441, 2.831], [-4.615, 4.441, 2.831], [4.615, 4.441, 2.831], [-3.077, 1.776, 2.831], [-1.538, 4.441, 2.831], [0.0, 7.105, 2.831], [0.01, 1.775, 4.714], [1.544, 4.448, 4.718], [-4.605, 4.438, 4.724], [4.623, 4.444, 4.702], [-3.075, 1.78, 4.722], [-1.54, 4.436, 4.716], [0.011, 7.108, 4.715], [-6.142, 3.55, 5.363], [3.088, 3.558, 5.326], [-3.073, 3.546, 5.387], [-1.528, 6.217, 5.316], [-1.532, 0.893, 5.328], [0.003, 3.554, 5.34], [1.543, 6.223, 5.373], [-1.527, 6.222, 7.182], [3.106, 3.563, 7.196], [-1.525, 0.89, 7.2], [0.008, 3.551, 7.215], [-6.143, 3.547, 7.261], [-3.066, 3.546, 7.304], [1.549, 6.223, 7.276], [1.569, 2.687, 7.816], [-1.542, 7.986, 7.818], [-3.049, 5.347, 7.827], [-1.503, 2.644, 7.894], [3.102, 5.329, 7.847], [-0.008, 5.325, 7.853], [-4.622, 2.662, 7.968], [1.528, 2.764, 9.658], [-2.949, 5.652, 9.681], [5.864, 5.172, 9.682], [-1.298, 2.5, 9.78], [3.326, 5.258, 9.721], [-0.119, 5.267, 9.713], [-4.666, 2.67, 9.891], [-4.505, 4.638, 11.095], [1.588, 4.579, 11.105], [-3.002, 1.724, 11.204], [-1.686, 4.365, 11.237], [-0.205, 7.014, 11.238], [0.365, 1.623, 11.537], [-3.197, 6.213, 13.02], [-7.366, 2.662, 13.657], [-5.327, 4.492, 13.675], [-2.231, 0.933, 13.754], [-4.789, 1.838, 13.724], [-0.684, 5.403, 13.763], [-2.798, 3.633, 13.751], [-0.25, 2.789, 13.718], [1.92, 4.521, 13.792], [-1.236, 3.947, 16.055], [0.85, 5.717, 16.046], [-3.259, 2.16, 16.06], [3.413, 4.826, 16.116], [-0.705, 1.281, 16.092], [1.328, 3.066, 16.065], [-5.856, 3.074, 16.043], [-3.812, 4.855, 16.033], [-1.761, 6.618, 16.04], [0.868, 1.574, 18.424], [2.898, 3.351, 18.418], [4.969, 5.121, 18.438], [-2.248, 5.14, 18.413], [-0.178, 6.917, 18.38], [-4.3, 3.361, 18.373], [2.382, 6.043, 18.42], [-1.726, 2.5, 18.447], [0.308, 4.266, 18.404]]}}, {"contact_face": "(001)", "contact_strains_percent": [3.4, -5.1], "area_angstrom2": 65.6, "formula": "C64Nb19Pt45Si72", "electron_barrier_eV": 0.85, "hole_barrier_eV": 2.06, "interface_energy_J_per_m2": 1.41, "rough_electron_barrier_at_the_opposite_face_eV": 1.37, "k_mesh": [6, 2, 1], "largest_force_eV_per_angstrom": 0.1, "relaxation_settled": true, "thickest_mixed_layer_angstrom": 0.0, "contact_atoms": 64, "contact_atoms_over_3.6_angstrom_from_the_semiconductors": 47, "structure_from_the_learned_potential": {"lattice_angstrom": [[4.615, 2.664, 0.0], [-6.153, 10.658, 0.0], [0.29, -0.506, 37.621]], "species": ["Nb", "Nb", "Nb", "Nb", "Nb", "Nb", "Pt", "Pt", "Pt", "Pt", "Pt", "Pt", "Pt", "Pt", "Si", "Si", "Si", "Si", "Si", "Si", "Si", "Si", "C", "C", "C", "C", "C", "C", "C", "C", "Si", "Si", "Si", "Si", "Si", "Si", "Si", "Si", "C", "C", "C", "C", "C", "C", "C", "C", "Si", "Si", "Si", "Si", "Si", "Si", "Si", "Si", "C", "C", "C", "C", "C", "C", "C", "C", "Si", "Si", "Si", "Si", "Si", "Si", "Si", "Si", "C", "C", "C", "C", "C", "C", "C", "C", "Si", "Si", "Si", "Si", "Si", "Si", "Si", "Si", "C", "C", "C", "C", "C", "C", "C", "C", "Si", "Si", "Si", "Si", "Si", "Si", "Si", "Si", "C", "C", "C", "C", "C", "C", "C", "C", "Si", "Si", "Si", "Si", "Si", "Si", "Si", "Si", "C", "C", "C", "C", "C", "C", "C", "C", "Si", "Si", "Si", "Si", "Si", "Si", "Si", "Si", "C", "C", "C", "C", "C", "C", "C", "C", "Si", "Si", "Si", "Si", "Si", "Si", "Si", "Si", "Pt", "Pt", "Pt", "Pt", "Pt", "Pt", "Pt", "Nb", "Pt", "Pt", "Pt", "Pt", "Pt", "Pt", "Nb", "Nb", "Nb", "Nb", "Nb", "Nb", "Pt", "Pt", "Pt", "Pt", "Pt", "Pt", "Pt", "Pt", "Pt", "Pt", "Pt", "Pt", "Nb", "Nb", "Nb", "Nb", "Nb", "Nb", "Pt", "Pt", "Pt", "Pt", "Pt", "Pt", "Pt", "Pt", "Pt", "Pt", "Pt", "Pt"], "cartesian_positions_angstrom": [[-4.552, 11.317, -14.514], [-0.182, 9.07, -14.514], [-0.334, 4.234, -14.423], [1.951, 5.606, -14.423], [-2.479, 7.699, -14.204], [-2.271, 12.674, -14.204], [-0.486, 1.899, -12.888], [-0.145, 6.638, -12.886], [-4.658, 9.065, -12.849], [-2.178, 10.098, -12.848], [1.684, 3.536, -12.771], [-2.255, 5.029, -12.763], [0.231, 9.185, -11.983], [-4.248, 11.609, -11.982], [1.541, 4.383, -10.527], [-1.588, 4.474, -10.524], [-0.038, 1.796, -10.459], [-0.004, 7.067, -10.459], [-1.582, 9.809, -10.421], [-4.605, 9.717, -10.422], [-3.049, 12.452, -10.231], [-3.049, 7.122, -10.232], [1.537, 6.178, -9.851], [-0.035, 3.576, -9.851], [3.076, 3.566, -9.754], [-1.528, 6.214, -9.753], [1.503, 0.879, -9.704], [-0.029, 8.86, -9.704], [-3.068, 8.897, -9.726], [-1.522, 11.55, -9.726], [1.544, 6.207, -7.93], [-0.008, 3.564, -7.93], [1.529, 0.89, -7.843], [-0.004, 8.875, -7.843], [3.075, 3.566, -7.864], [-1.529, 6.21, -7.863], [-3.072, 8.891, -7.835], [-1.53, 11.547, -7.835], [1.526, 2.676, -7.266], [1.541, 7.979, -7.265], [-1.536, 2.677, -7.272], [0.011, 5.326, -7.272], [4.608, 2.667, -7.233], [-3.077, 10.665, -7.23], [-1.541, 7.988, -7.234], [-4.61, 7.991, -7.231], [-4.613, 7.991, -5.337], [-3.077, 10.661, -5.336], [-3.072, 5.321, -5.359], [-1.537, 7.989, -5.341], [-1.536, 2.673, -5.365], [0.007, 5.328, -5.365], [-0.004, 0.004, -5.34], [1.533, 2.673, -5.359], [-1.537, 11.548, -4.715], [1.537, 0.895, -4.72], [0.004, 8.876, -4.72], [-3.076, 8.882, -4.715], [1.54, 6.215, -4.725], [-1.535, 6.212, -4.725], [3.072, 3.559, -4.725], [-0.0, 3.556, -4.725], [-1.538, 11.546, -2.831], [1.538, 0.888, -2.831], [0.0, 8.882, -2.831], [-3.077, 8.882, -2.831], [1.538, 6.217, -2.831], [-1.538, 6.217, -2.831], [3.077, 3.553, -2.831], [0.0, 3.553, -2.831], [-3.077, 12.434, -2.204], [0.0, 1.776, -2.204], [-1.538, 9.77, -2.204], [-4.615, 9.77, -2.204], [0.0, 7.105, -2.204], [-3.077, 7.105, -2.204], [1.538, 4.441, -2.204], [-1.538, 4.441, -2.204], [-3.077, 12.434, -0.317], [0.0, 1.776, -0.317], [-1.538, 9.77, -0.317], [-4.615, 9.77, -0.317], [0.0, 7.105, -0.317], [-3.077, 7.105, -0.317], [1.538, 4.441, -0.317], [-1.538, 4.441, -0.317], [-4.615, 7.993, 0.307], [-3.077, 10.658, 0.307], [-3.077, 5.329, 0.307], [-1.538, 7.993, 0.307], [-1.538, 2.664, 0.307], [0.0, 5.329, 0.307], [0.0, 0.0, 0.307], [1.538, 2.664, 0.307], [-4.615, 7.993, 2.2], [-3.077, 10.658, 2.2], [-3.077, 5.329, 2.2], [-1.538, 7.993, 2.2], [-1.538, 2.664, 2.2], [0.0, 5.329, 2.2], [0.0, 0.0, 2.2], [1.538, 2.664, 2.2], [-3.077, 12.434, 2.831], [0.0, 1.776, 2.831], [-1.538, 9.77, 2.831], [-4.615, 9.77, 2.831], [0.0, 7.105, 2.831], [-3.077, 7.105, 2.831], [1.538, 4.441, 2.831], [-1.538, 4.441, 2.831], [-3.073, 12.436, 4.707], [-0.0, 1.774, 4.709], [-1.535, 9.767, 4.715], [-4.608, 9.766, 4.705], [-0.004, 7.101, 4.718], [-3.076, 7.103, 4.714], [1.537, 4.441, 4.715], [-1.545, 4.44, 4.719], [-1.533, 11.552, 5.335], [1.544, 0.885, 5.333], [0.005, 8.875, 5.351], [-3.075, 8.878, 5.351], [1.53, 6.214, 5.365], [-1.544, 6.216, 5.364], [3.076, 3.552, 5.357], [-0.001, 3.549, 5.34], [-4.6, 11.537, 7.201], [-0.011, 3.546, 7.212], [-1.526, 11.549, 7.208], [0.004, 8.876, 7.233], [-3.075, 8.875, 7.236], [3.075, 3.553, 7.243], [1.517, 6.21, 7.256], [-1.55, 6.215, 7.255], [-3.058, 10.665, 7.832], [1.528, 2.65, 7.847], [-4.619, 7.99, 7.844], [-1.54, 2.662, 7.856], [0.016, 0.006, 7.86], [-0.02, 5.303, 7.874], [-1.53, 8.0, 7.875], [1.527, 7.988, 7.91], [-2.81, 10.603, 9.695], [1.489, 2.44, 9.709], [0.136, 0.277, 9.707], [-0.33, 10.464, 9.704], [-1.529, 2.881, 9.722], [-0.341, 5.103, 9.736], [-1.491, 8.347, 9.734], [-2.837, 5.178, 9.794], [2.979, 3.586, 11.048], [-3.384, 8.78, 11.03], [1.28, 5.964, 11.103], [-1.542, 6.577, 11.209], [-1.53, 11.922, 11.341], [0.284, 8.739, 11.409], [0.093, 3.337, 11.428], [-4.291, 11.431, 11.63], [-2.072, 9.773, 13.248], [-2.28, 4.781, 13.288], [-0.208, 1.26, 13.408], [-4.359, 8.375, 13.418], [0.019, 6.125, 13.436], [2.075, 2.665, 13.472], [0.155, 8.584, 14.668], [-0.111, 3.715, 14.719], [-1.908, 12.141, 14.708], [-2.168, 7.274, 14.702], [-4.21, 10.805, 14.815], [2.182, 5.089, 14.834], [-2.299, 4.847, 16.129], [-0.246, 1.272, 16.17], [-4.339, 8.358, 16.154], [0.004, 6.171, 16.17], [2.067, 2.609, 16.19], [-2.02, 9.689, 16.101], [2.186, 5.061, 17.602], [-1.903, 12.14, 17.595], [0.141, 8.602, 17.567], [-0.12, 3.721, 17.59], [-4.208, 10.807, 17.584], [-2.171, 7.276, 17.597], [2.065, 2.604, 19.006], [-2.034, 9.702, 18.992], [0.001, 6.161, 19.001], [-0.246, 1.264, 18.997], [-4.347, 8.373, 19.007], [-2.3, 4.836, 18.992], [2.185, 5.056, 20.405], [-1.901, 12.136, 20.453], [0.141, 8.599, 20.354], [-0.115, 3.707, 20.402], [-4.214, 10.816, 20.356], [-2.174, 7.28, 20.457], [2.092, 2.61, 21.906], [-2.065, 9.698, 21.914], [0.019, 6.154, 21.882], [-0.241, 1.281, 21.877], [-4.369, 8.36, 21.917], [-2.279, 4.845, 21.906]]}, "structure_relaxed_in_r2scan": {"lattice_angstrom": [[4.615, 2.664, 0.0], [-6.153, 10.658, 0.0], [0.266, -0.524, 37.605]], "species": ["Nb", "Nb", "Nb", "Nb", "Nb", "Nb", "Pt", "Pt", "Pt", "Pt", "Pt", "Pt", "Pt", "Pt", "Si", "Si", "Si", "Si", "Si", "Si", "Si", "Si", "C", "C", "C", "C", "C", "C", "C", "C", "Si", "Si", "Si", "Si", "Si", "Si", "Si", "Si", "C", "C", "C", "C", "C", "C", "C", "C", "Si", "Si", "Si", "Si", "Si", "Si", "Si", "Si", "C", "C", "C", "C", "C", "C", "C", "C", "Si", "Si", "Si", "Si", "Si", "Si", "Si", "Si", "C", "C", "C", "C", "C", "C", "C", "C", "Si", "Si", "Si", "Si", "Si", "Si", "Si", "Si", "C", "C", "C", "C", "C", "C", "C", "C", "Si", "Si", "Si", "Si", "Si", "Si", "Si", "Si", "C", "C", "C", "C", "C", "C", "C", "C", "Si", "Si", "Si", "Si", "Si", "Si", "Si", "Si", "C", "C", "C", "C", "C", "C", "C", "C", "Si", "Si", "Si", "Si", "Si", "Si", "Si", "Si", "C", "C", "C", "C", "C", "C", "C", "C", "Si", "Si", "Si", "Si", "Si", "Si", "Si", "Si", "Pt", "Pt", "Pt", "Pt", "Pt", "Pt", "Pt", "Nb", "Pt", "Pt", "Pt", "Pt", "Pt", "Pt", "Nb", "Nb", "Nb", "Nb", "Nb", "Nb", "Pt", "Pt", "Pt", "Pt", "Pt", "Pt", "Pt", "Pt", "Pt", "Pt", "Pt", "Pt", "Nb", "Nb", "Nb", "Nb", "Nb", "Nb", "Pt", "Pt", "Pt", "Pt", "Pt", "Pt", "Pt", "Pt", "Pt", "Pt", "Pt", "Pt"], "cartesian_positions_angstrom": [[-4.5, 11.329, -14.535], [-0.134, 9.098, -14.535], [-0.301, 4.22, -14.422], [1.961, 5.632, -14.42], [-2.447, 7.74, -14.234], [-2.214, 12.666, -14.234], [-0.476, 1.9, -12.892], [-0.139, 6.638, -12.889], [-4.647, 9.06, -12.851], [-2.173, 10.104, -12.854], [1.687, 3.561, -12.76], [-2.232, 5.014, -12.759], [0.24, 9.177, -12.019], [-4.245, 11.613, -12.019], [1.532, 4.376, -10.513], [-1.599, 4.47, -10.512], [-0.044, 1.801, -10.458], [-0.003, 7.057, -10.457], [-1.593, 9.806, -10.437], [-4.613, 9.708, -10.437], [-3.059, 12.449, -10.247], [-3.057, 7.116, -10.246], [1.533, 6.171, -9.832], [-0.044, 3.574, -9.832], [3.074, 3.559, -9.744], [-1.536, 6.214, -9.743], [1.492, 0.873, -9.719], [-0.037, 8.851, -9.719], [-3.075, 8.89, -9.725], [-1.533, 11.546, -9.725], [1.536, 6.201, -7.924], [-0.016, 3.561, -7.925], [1.525, 0.886, -7.856], [-0.01, 8.874, -7.855], [3.075, 3.562, -7.865], [-1.532, 6.213, -7.864], [-3.074, 8.89, -7.844], [-1.531, 11.546, -7.844], [1.525, 2.672, -7.258], [1.536, 7.98, -7.259], [-1.541, 2.672, -7.256], [0.004, 5.325, -7.256], [4.608, 2.664, -7.226], [-3.08, 10.665, -7.227], [-1.543, 7.99, -7.225], [-4.612, 7.989, -7.227], [-4.615, 7.991, -5.342], [-3.08, 10.661, -5.342], [-3.076, 5.32, -5.362], [-1.539, 7.99, -5.342], [-1.54, 2.67, -5.363], [0.003, 5.326, -5.363], [-0.004, 0.002, -5.343], [1.53, 2.67, -5.361], [-1.539, 11.546, -4.71], [1.536, 0.893, -4.714], [0.003, 8.878, -4.714], [-3.077, 8.882, -4.71], [1.537, 6.215, -4.718], [-1.539, 6.212, -4.719], [3.072, 3.556, -4.719], [-0.003, 3.554, -4.718], [-1.538, 11.546, -2.831], [1.538, 0.888, -2.831], [0.0, 8.882, -2.831], [-3.077, 8.882, -2.831], [1.538, 6.217, -2.831], [-1.538, 6.217, -2.831], [3.077, 3.553, -2.831], [0.0, 3.553, -2.831], [-3.077, 12.434, -2.204], [0.0, 1.776, -2.204], [-1.538, 9.77, -2.204], [-4.615, 9.77, -2.204], [0.0, 7.105, -2.204], [-3.077, 7.105, -2.204], [1.538, 4.441, -2.204], [-1.538, 4.441, -2.204], [-3.077, 12.434, -0.317], [0.0, 1.776, -0.317], [-1.538, 9.77, -0.317], [-4.615, 9.77, -0.317], [0.0, 7.105, -0.317], [-3.077, 7.105, -0.317], [1.538, 4.441, -0.317], [-1.538, 4.441, -0.317], [-4.615, 7.993, 0.307], [-3.077, 10.658, 0.307], [-3.077, 5.329, 0.307], [-1.538, 7.993, 0.307], [-1.538, 2.664, 0.307], [0.0, 5.329, 0.307], [0.0, 0.0, 0.307], [1.538, 2.664, 0.307], [-4.615, 7.993, 2.2], [-3.077, 10.658, 2.2], [-3.077, 5.329, 2.2], [-1.538, 7.993, 2.2], [-1.538, 2.664, 2.2], [0.0, 5.329, 2.2], [0.0, 0.0, 2.2], [1.538, 2.664, 2.2], [-3.077, 12.434, 2.831], [0.0, 1.776, 2.831], [-1.538, 9.77, 2.831], [-4.615, 9.77, 2.831], [0.0, 7.105, 2.831], [-3.077, 7.105, 2.831], [1.538, 4.441, 2.831], [-1.538, 4.441, 2.831], [-3.076, 12.44, 4.715], [-0.004, 1.776, 4.719], [-1.537, 9.771, 4.719], [-4.61, 9.771, 4.712], [-0.004, 7.105, 4.721], [-3.077, 7.106, 4.718], [1.537, 4.444, 4.722], [-1.546, 4.444, 4.724], [-1.534, 11.557, 5.332], [1.54, 0.89, 5.337], [0.002, 8.881, 5.345], [-3.076, 8.881, 5.347], [1.528, 6.219, 5.359], [-1.544, 6.221, 5.358], [3.073, 3.553, 5.362], [-0.002, 3.553, 5.34], [-4.604, 11.548, 7.216], [-0.016, 3.554, 7.219], [-1.528, 11.554, 7.21], [0.002, 8.885, 7.232], [-3.074, 8.883, 7.239], [3.07, 3.561, 7.26], [1.516, 6.22, 7.257], [-1.549, 6.221, 7.254], [-3.06, 10.672, 7.82], [1.52, 2.657, 7.867], [-4.621, 7.998, 7.849], [-1.548, 2.675, 7.85], [0.013, 0.011, 7.864], [-0.023, 5.314, 7.875], [-1.531, 8.006, 7.87], [1.526, 7.999, 7.897], [-2.782, 10.581, 9.681], [1.496, 2.476, 9.739], [0.134, 0.239, 9.725], [-0.343, 10.473, 9.71], [-1.547, 2.888, 9.72], [-0.341, 5.122, 9.742], [-1.512, 8.34, 9.732], [-2.824, 5.185, 9.78], [3.006, 3.622, 11.048], [-3.393, 8.771, 11.041], [1.269, 5.992, 11.119], [-1.547, 6.587, 11.236], [-1.539, 11.903, 11.375], [0.273, 8.75, 11.358], [0.064, 3.37, 11.427], [-4.268, 11.409, 11.586], [-2.074, 9.798, 13.258], [-2.277, 4.781, 13.283], [-0.183, 1.214, 13.397], [-4.343, 8.374, 13.423], [0.019, 6.118, 13.444], [2.107, 2.598, 13.457], [0.165, 8.567, 14.663], [-0.099, 3.676, 14.675], [-1.892, 12.135, 14.716], [-2.166, 7.274, 14.728], [-4.191, 10.801, 14.848], [2.176, 5.074, 14.833], [-2.293, 4.831, 16.125], [-0.241, 1.263, 16.173], [-4.334, 8.353, 16.17], [0.006, 6.155, 16.178], [2.073, 2.594, 16.198], [-2.013, 9.68, 16.112], [2.188, 5.047, 17.6], [-1.9, 12.126, 17.596], [0.149, 8.584, 17.548], [-0.115, 3.706, 17.572], [-4.208, 10.797, 17.575], [-2.167, 7.262, 17.597], [2.072, 2.596, 19.002], [-2.025, 9.696, 18.973], [0.011, 6.148, 18.992], [-0.241, 1.259, 18.984], [-4.337, 8.362, 18.995], [-2.291, 4.824, 18.972], [2.192, 5.046, 20.404], [-1.903, 12.121, 20.441], [0.144, 8.584, 20.327], [-0.111, 3.703, 20.392], [-4.217, 10.806, 20.337], [-2.175, 7.269, 20.442], [2.095, 2.597, 21.894], [-2.042, 9.693, 21.885], [0.019, 6.152, 21.87], [-0.233, 1.266, 21.865], [-4.35, 8.362, 21.892], [-2.278, 4.838, 21.888]]}}], "notes_on_the_results": {"notes": ["the search could add or remove atoms at the chemical potentials given, as if from a reservoir, and the interface energy includes what that gained; had the two crystals been their only source, with pure elements left over, the same cells would give 2.23 J/m², or less if those elements reacted in turn", "in cell 2 the thin contact has sheared, changed its structure or lost its order, as most atoms in its middle have left its crystal's sites, and the interface energy includes what that gained"]}, "run_times": ["structure search with the learned potential PET-MAD, 7 runs (126 to 200 atoms): 759 to 1,175 s each on 16 vCPUs (AMD EPYC).", "r²SCAN relaxation in our DFT code, 4 runs (170 to 200 atoms): 176 to 359 s each on 16 vCPUs (AMD EPYC, Intel Xeon).", "r²SCAN single point in our DFT code (190 atoms): 743 s on 16 vCPUs (AMD EPYC).", "r²SCAN single point in our DFT code, 3 runs (170 to 200 atoms): 216 to 275 s each on 16 vCPUs (AMD EPYC, Intel Xeon)."]}